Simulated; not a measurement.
{"formula": "Cu3SbS4", "space_group": "Pmn2_1", "property": "point defect", "of": {"defect": "Cu on Sb's site"}, "method": {"name": "HSE06 supercell at one k-point, with the atoms held where r²SCAN left them after a search in PBEsol, and corrected for its size", "program": "VASP 6.6.1, with our DFT code for the band gap and the permittivities, and pydefect 0.10.1 for the correction", "known_error": "This sort of defect wasn't checked systematically, but donors' levels deeper than 0.1 eV were 0.3 eV from measured ones on average, and anion vacancies' 0.5 eV; those tests had no host whose gap r²SCAN closes."}, "notes": ["Charges from +2 to −4 were calculated, in a supercell of 64 atoms whose images lie 11.8 Å apart. There, at one mean-value k-point, away from Γ, VASP relaxed 19 defect structures with PBEsol, and then, with r²SCAN, the best at each charge that the defect held. A relaxation stops, often at its first step in the second functional, once it is predicted to gain under 4 meV more in the first or 8 meV in the second, and that gain is counted. One that runs out of steps may have up to 50 meV left. The size correction (after Kumagai and Oba) uses a static permittivity of 19 to 26 by axis, from our DFT code's perturbation theory with r²SCAN. That functional gives this crystal next to no gap, so the permittivity is a rough one, from a coarse k-mesh that avoids the points of high symmetry.", "Where Cu has a partly filled d or f shell, its levels are less sure, since its structures and spins come from semilocal functionals, and a hybrid too can misplace such a shell.", "Each charge's spin was chosen at a k-point that splits degenerate levels, and in PBEsol unless another came close there, so a higher one may be the true one. Only the nearest neighbours are listed, so longer bonds may be left out.", "The values leave out spin–orbit coupling.", "The remaining notes are on the crystal's structure and ground state.", "A real form can lie above another if it is made at high pressure or temperature. DFT can also misrank two forms, as r²SCAN puts rutile above anatase, and hcp Co above bcc.", "r²SCAN puts Cu's and Ag's filled d levels too high, so such a compound's gap is typically 0.6 to 1.1 eV too narrow, and can close."], "caution": "Some of these results are doubtful; see the notes after them.", "values": {"host_band_gap_eV": 0.47, "stable_charges": [0], "transition_levels": []}, "structure": {"cell": {"a": 7.551, "b": 6.544, "c": 6.266}, "sites": [["Cu", "2a", 0, 0.1664, 0], ["Cu", "4b", 0.2514, 0.3316, 0.499], ["Sb", "2a", 0, 0.8333, 0.5026], ["S", "2a", 0, 0.1802, 0.6356], ["S", "2a", 0, 0.8324, 0.1145], ["S", "4b", 0.2388, 0.3428, 0.1352]], "relaxed_in": "r²SCAN", "starting_structure": "a calculated one from the Materials Project"}, "ground_state": {"method": "r²SCAN", "program": "our DFT code", "energy_above_hull_meV_per_atom": 21, "magnetic_order": "none"}, "notes_on_the_results": {"notes": ["VASP then ran HSE06 on two of the defect's structures and on the perfect cell, with the atoms held. Those are the states that were stable in r²SCAN or might become so, with any other spin that lay lowest in PBEsol but that neither of the two could hold, and the hybrid hasn't tested any other charge. The valence-band top is the perfect cell's highest level, moved by r²SCAN's step from its k-point to the true top, and the gap of 0.5 eV is HSE06's by our DFT code.", "The defect is neutral at every Fermi level, with no level found in the gap. No positive state was found to be stable in the gap (though the crossing (+1/0) lies only 0.03 eV inside the valence band). No negative state was found to be stable in the gap.", "Counting from the valence-band top, the study from r²SCAN's energies, in the same gap, has no level in the gap.", "At a charge of 0, it has 4 S at 2.27 Å, where Sb had 4 S at 2.43 Å.", "In r²SCAN the crystal's bands meet or nearly do, so its step to the valence-band top is rough.", "The remaining notes are on the crystal's structure and ground state.", "Another structure of this formula, a measured one (COD 9011133) in space group I-42m, lies 7 meV per atom below the crystal."]}, "run_times": {"this_property": ["Our DFT code, r²SCAN single point (16 atoms, 36 k-points): 13 s on 4 vCPUs (AMD EPYC).", "Our DFT code, HSE06 single point with band energies, 2 runs (16 atoms, 54 k-points, bands at 4 k-points): 3.1 to 3.6 min each on 16 vCPUs (AMD EPYC).", "Our DFT code, HSE06 single point (16 atoms, 54 k-points): 1.7 min on 16 vCPUs (AMD EPYC).", "Our DFT code, r²SCAN single point with band energies (16 atoms, 64 k-points, bands at 4 k-points): 17 s on 4 vCPUs (AMD EPYC).", "Our DFT code, r²SCAN DFPT permittivity and Born charges with their ground state (16 atoms, 36 k-points): 4.6 min on 16 vCPUs (AMD EPYC).", "Our DFT code, r²SCAN DFPT Γ-point phonons with their ground state (16 atoms, 36 k-points): 47 min on 16 vCPUs (AMD EPYC).", "pydefect, finite-size charge corrections, 21 runs: 2 to 3 s each on 4 vCPUs (AMD EPYC), summing to 55 s.", "Its runs, timed or not, include those on the perfect crystal, and the semilocal search for the defect's structures."]}}